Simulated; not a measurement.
{"formula": "C6H14N4S2", "space_group": "P-1", "property": "relaxed structure and formation energy", "method": {"name": "r²SCAN+rVV10", "program": "dft", "known_error": "On molecular and organic crystals with hydrogen in our tests, none with a Hubbard U, it put 14 formation energies 0.1 eV per atom below their measured enthalpies, and made volumes 5% too small, on average. Its competing phases and elements may have used any of our builds. Put on one zero, their energies agreed within 0.13 meV per atom in nine of ten, but about one magnetic run in fifty ended in another state."}, "notes": ["The hull is built from a list of measured and predicted phases of these elements, in the same method. Most of those were relaxed by a learned potential and then loosely by DFT, which in a few left the potential's cell as it was.", "The formation energy leaves out zero-point energy, which matters with so much hydrogen, and in our tests those of compounds rich in N–H bonds lay 0.06 to 0.19 eV per atom below their measured enthalpies.", "The cohesive energy is relative to free atoms, and not to free molecules.", "An organic compound can lie far above the hull and still keep, since its bonds change only over high barriers.", "The groups are judged by their atoms' distances, and leave out bonds to metals.", "A label such as C1 counts that element's sites, in the structure's order.", "The formation energy is relative to graphite, H₂ molecules, N₂ molecules and orthorhombic S₈.", "Our list of phases has no other structure of this formula, so none was compared.", "In a crystal of molecules, the gap in r²SCAN+rVV10 was typically 35 to 45% narrower than by G₀W₀ in our tests."], "values": {"formation_energy_eV_per_atom": -0.128, "energy_above_hull_meV_per_atom": 154, "cohesive_energy_eV_per_atom": 4.14, "band_gap_eV": 4.72, "gap_is_direct": false, "least_direct_gap_eV": 4.75, "density_g_per_cm3": 1.32, "volume_Å3_per_atom": 9.95, "magnetic_order": "none", "covalent_groups_of_non_metals_per_formula_unit": {"C4H14N2": 1, "CNS": 2}, "dimensions_of_bonding": 0, "is_polar": false, "nearest_neighbours_Å": {"H–N": 1.04, "C–H": 1.09, "C–N": 1.18, "C–S": 1.62}, "neighbours": {"C1 and C2": "2 H at 1.09 Å (108° apart), 1 N at 1.49 Å and 1 C at 1.51 Å (N–C–C 113 to 115°)", "C3 and C6": "1 N at 1.18 Å and 1 S at 1.62 to 1.63 Å (N–C–S 178 to 179°)", "C4 and C5": "3 H at 1.09 Å and 1 N at 1.48 Å", "H1 and H5": "1 N at 1.04 to 1.05 Å, facing 1 N at 1.79 to 1.80 Å (N–H···N 161 to 162°)", "H2, H4, H6, H7, H8, H9, H10, H12, H13 and H14": "1 C at 1.09 Å", "H3": "1 N at 1.05 Å, facing 1 N at 1.71 Å (N–H···N 169°)", "H11": "1 N at 1.04 Å, facing 1 S at 2.18 Å (N–H···S 171°)", "N1 and N3": "2 H at 1.04 to 1.05 Å (106 to 109° apart) and 2 C at 1.48 to 1.49 Å (C–N–C 112 to 115°)", "N2 and N4": "1 C at 1.18 Å", "S1 and S2": "1 C at 1.62 to 1.63 Å"}, "lowest_mixture_of_other_formulas": [{"formula": "(NH4)2S", "space_group": "Fm-3m", "share_of_atoms": 0.67, "formation_energy_eV_per_atom": -0.377, "structure_is_from": "OQMD"}, {"formula": "C", "share_of_atoms": 0.218}, {"formula": "C3H6N6", "space_group": "P2_1/c", "share_of_atoms": 0.064, "formation_energy_eV_per_atom": -0.23}, {"formula": "(NH4)2S5", "space_group": "P2_1/c", "share_of_atoms": 0.048, "formation_energy_eV_per_atom": -0.3, "structure_is_from": "the Materials Project"}], "energy_above_that_mixture_meV_per_atom": 154}, "measured": ["Measured at 123 K: a = 6.697 Å, b = 9.228 Å, c = 9.669 Å, α = 68.63°, β = 81.30° and γ = 75.72° (Wolstenholme et al., Physical Chemistry Chemical Physics, 2008; COD 7202463). The relaxed volume is 3.8% smaller. In the measured cell, the relaxed fractional coordinates put every atom within 0.18 Å of its measured place.", "Measured: volume 10.35 Å³/atom (123 K, diffraction)."], "structure": {"cell": {"a": 6.645, "b": 9.054, "c": 9.548, "alpha": 68.32, "beta": 81.65, "gamma": 76.28}, "sites": [["C", "2i", 0.1298, 0.2677, 0.3268], ["C", "2i", 0.1684, 0.2651, 0.1676], ["C", "2i", 0.2071, 0.6731, 0.2203], ["C", "2i", 0.2187, 0.1008, 0.0044], ["C", "2i", 0.2256, 0.5555, 0.697], ["C", "2i", 0.3342, 0.0401, 0.6673], ["H", "2i", 0.0107, 0.0806, 0.1969], ["H", "2i", 0.0596, 0.3581, 0.0896], ["H", "2i", 0.0976, 0.7206, 0.5024], ["H", "2i", 0.1044, 0.187, 0.9277], ["H", "2i", 0.1547, 0.8061, 0.6202], ["H", "2i", 0.1595, 0.4575, 0.6943], ["H", "2i", 0.1877, 0.3685, 0.3316], ["H", "2i", 0.2131, 0.1558, 0.4057], ["H", "2i", 0.2268, 0.9783, 0.0069], ["H", "2i", 0.2395, 0.5456, 0.8124], ["H", "2i", 0.2618, 0.0148, 0.2323], ["H", "2i", 0.3244, 0.2866, 0.1258], ["H", "2i", 0.3699, 0.1342, 0.969], ["H", "2i", 0.3791, 0.5515, 0.6385], ["N", "2i", 0.0922, 0.7129, 0.6157], ["N", "2i", 0.1255, 0.6946, 0.3311], ["N", "2i", 0.1585, 0.1061, 0.1586], ["N", "2i", 0.2219, 0.9507, 0.6853], ["S", "2i", 0.3136, 0.6432, 0.0656], ["S", "2i", 0.4857, 0.1658, 0.6419]], "relaxed_in": "r²SCAN+rVV10", "before_relaxation": {"source": "a measured one from the Crystallography Open Database", "space_group": "P-1", "cell": {"a": 6.697, "b": 9.228, "c": 9.669, "alpha": 68.63, "beta": 81.3, "gamma": 75.72}, "sites": [["C", "2i", 0.1249, 0.2797, 0.3239], ["C", "2i", 0.1605, 0.275, 0.1667], ["C", "2i", 0.2123, 0.6776, 0.216], ["C", "2i", 0.2225, 0.1091, 0.0079], ["C", "2i", 0.237, 0.5611, 0.6897], ["C", "2i", 0.3249, 0.0394, 0.6635], ["H", "2i", 0.0159, 0.0936, 0.189], ["H", "2i", 0.049, 0.3544, 0.0922], ["H", "2i", 0.1007, 0.7183, 0.5036], ["H", "2i", 0.1023, 0.1873, 0.9406], ["H", "2i", 0.1451, 0.8091, 0.6091], ["H", "2i", 0.1722, 0.4655, 0.6946], ["H", "2i", 0.1813, 0.3749, 0.3294], ["H", "2i", 0.2078, 0.1764, 0.4014], ["H", "2i", 0.2328, 0.991, 0.0127], ["H", "2i", 0.2551, 0.5536, 0.7992], ["H", "2i", 0.2649, 0.0278, 0.2317], ["H", "2i", 0.3062, 0.2997, 0.1174], ["H", "2i", 0.3639, 0.1463, 0.9659], ["H", "2i", 0.3872, 0.5563, 0.6359], ["N", "2i", 0.094, 0.7111, 0.613], ["N", "2i", 0.1361, 0.6944, 0.3278], ["N", "2i", 0.1628, 0.1157, 0.1605], ["N", "2i", 0.2101, 0.9575, 0.6738], ["S", "2i", 0.3126, 0.653, 0.0596], ["S", "2i", 0.4806, 0.1565, 0.6475]]}}, "notes_on_the_results": {"notes": ["DFT reaches this structure both by itself and after a learned potential has taken the relaxation's first steps. No distortion of lower symmetry was looked for, except any that an order of spins or orbitals brings, so the crystal may be unstable against one.", "The strongest bonds, judged by their lengths, form separate C₄H₁₄N₂ and SCN groups, and the shortest contact between those is H–N at 1.71 Å. Between atoms other than H it is N–N at 2.76 Å.", "The relaxed crystal is itself among the listed phases, and the Materials Project or the COD lists a sample in its space group.", "No moments survive from a start with parallel spins.", "The band gap is indirect, from a point near k = (0.39, 0.4, 0.23) to Γ. The least direct gap lies at a point near k = (0.16, 0.2, 0.04). Here k is in the reciprocal axes of the conventional cell."]}, "run_times": {"relaxation_and_ground_state": ["The learned potential PET-MAD, first guess at the structure, which DFT may not use (52 atoms): 3.0 min on 4 vCPUs (AMD EPYC).", "r²SCAN+rVV10 single point, 2 runs (52 atoms, 24 k-points, spin-polarised): 13 s each on 16 vCPUs (AMD EPYC).", "r²SCAN+rVV10 relaxation, 3 runs (52 atoms): from 13 s (12 k-points, 7 steps) to 24 s (24 k-points, 11 steps) on 16 vCPUs (AMD EPYC), summing to 58 s.", "r²SCAN+rVV10 single point with band energies, 3 runs (52 atoms, 24 k-points): from 9 s (bands at 15 k-points) to 19 s (bands at 91 k-points) on 16 vCPUs (AMD EPYC), summing to 43 s.", "Together these used 46 vCPU-minutes."]}}